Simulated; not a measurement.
{"formula": "La2AcGaN4", "space_group": "Cmcm", "property": "electric field gradients and quadrupole couplings", "method": {"name": "r²SCAN", "program": "dft", "known_error": "In our tests on 74 crystals, 83 quadrupole couplings of various elements lay typically 10% from the measured ones, and within 25% four times in five, though small ones can be far off."}, "notes": ["The gradients are for atoms at rest. Vzz is the tensor's principal value of largest size. A coupling is the size of eQVzz/h, for the isotope's tabulated quadrupole moment Q (Stone, IAEA, INDC(NDS)-0833, 2021). A site's number counts its element's sites in the structure's order.", "We haven't compared a gradient at Ac with measurement, so the known error doesn't cover it.", "The values leave out spin–orbit coupling."], "caution": "Some of these results are doubtful; see the notes after them.", "structure": {"cell": {"a": 3.635, "b": 12.2, "c": 12.452}, "sites": [["La", "8f", 0, 0.369, 0.0455], ["Ga", "4c", 0, 0.8278, 0.25], ["Ac", "4c", 0, 0.1014, 0.25], ["N", "4a", 0, 0, 0], ["N", "4c", 0, 0.4269, 0.25], ["N", "8f", 0, 0.2702, 0.629]], "relaxed_in": "r²SCAN", "starting_structure": "a calculated one from the Alexandria database"}, "values": {"sites": {"La": {"Vzz_1e21_V_per_m2": 1.79, "asymmetry": 0.66, "isotope": "139La", "quadrupole_coupling_size_MHz": 8.91, "highest_NQR_line_MHz": 1.82}, "Ga": {"Vzz_1e21_V_per_m2": -8.74, "asymmetry": 0.66, "Vzz_axis": "along c", "isotope": "69Ga", "quadrupole_coupling_size_MHz": 36.1, "highest_NQR_line_MHz": 19.3}, "Ac": {"Vzz_1e21_V_per_m2": 10.2, "asymmetry": 0.53}, "N1": {"Vzz_1e21_V_per_m2": 5.57, "asymmetry": 0.1, "isotope": "14N", "quadrupole_coupling_size_MHz": 2.75, "highest_NQR_line_MHz": 2.14}, "N2": {"Vzz_1e21_V_per_m2": -5.71, "asymmetry": 0.96, "isotope": "14N", "quadrupole_coupling_size_MHz": 2.82, "highest_NQR_line_MHz": 2.79}, "N3": {"Vzz_1e21_V_per_m2": 2.78, "asymmetry": 0.07, "isotope": "14N", "quadrupole_coupling_size_MHz": 1.38, "highest_NQR_line_MHz": 1.06}}}, "ground_state": {"method": "r²SCAN", "program": "dft", "energy_above_hull_meV_per_atom": 58, "magnetic_order": "none"}, "notes_on_the_results": {"notes": ["By Löwdin's projections, Ga's p orbital along the axis of Vzz holds 0.57 electrons, and the two across it 0.53 each on average. These counts move charge from anions to cations, so they compare only between sites with like neighbours, and to about 0.03 electron. In our tests an imbalance of under 0.2 electron followed the gradient poorly.", "Where the asymmetry is near 1, Vzz's sign and axis say little.", "The remaining notes are on the crystal's structure and ground state.", "At its size, the gap in r²SCAN is typically 20 to 40% too narrow, by our tests, and can be under half the real one."]}, "run_times": {"this_property": ["r²SCAN single point with electric field gradients (16 atoms, 180 k-points): 33 s on 4 vCPUs (Intel Xeon).", "r²SCAN single point (16 atoms, 180 k-points): 51 s on 4 vCPUs (Intel Xeon).", "Together these used 5.6 vCPU-minutes."]}}